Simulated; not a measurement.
{"formula": "KAg2NiCl8", "space_group": "P-1", "property": "relaxed structure and formation energy", "method": {"name": "r²SCAN+U+rVV10 (U = 2.4 eV on Ni)", "program": "dft", "known_error": "On oxides and halides with a U in our tests, it missed measured formation enthalpies by 0.03 eV per atom and volumes by 2% on average. Its competing phases and elements may have used any of our builds. Put on one zero, their energies agreed within 0.13 meV per atom in nine of ten, but about one magnetic run in fifty ended in another state."}, "notes": ["A learned potential took the relaxation's first steps, and DFT finished it. No distortion of lower symmetry was looked for, except any that an order of spins or orbitals brings, so the crystal may be unstable against one.", "The hull is built from a list of measured and predicted phases of these elements, in the same method. Most of those were relaxed by a learned potential and then loosely by DFT, which in a few left the potential's cell as it was.", "The energies of the metals with a U, and of O₂, F₂ and Cl₂, each have a shift that is fitted to measured formation enthalpies.", "The states at the Fermi level are averaged over about 0.1 eV.", "A label such as Cl1 counts that element's sites, in the structure's order.", "The formation energy is relative to bcc K, fcc Ag, Ni's fitted energy and Cl₂'s fitted energy.", "Our list of phases has no other structure of this formula, so none was compared.", "r²SCAN+U+rVV10 can choose the wrong magnetic order, or give one to a crystal that really has none."], "caution": "Some of these results are doubtful; see the notes after them.", "structure": {"cell": {"a": 5.645, "b": 5.691, "c": 9.62, "alpha": 81.73, "beta": 92.55, "gamma": 85.98}, "sites": [["K", "1a", 0, 0, 0], ["Ag", "2i", 0.4586, 0.5057, 0.2973], ["Ni", "1b", 0, 0, 0.5], ["Cl", "2i", 0.2026, 0.7686, 0.711], ["Cl", "2i", 0.3158, 0.2541, 0.4922], ["Cl", "2i", 0.1304, 0.7934, 0.3118], ["Cl", "2i", 0.4544, 0.2554, 0.9116]], "relaxed_in": "r²SCAN+U+rVV10 (U = 2.4 eV on Ni)", "before_relaxation": {"source": "a calculated one from the Alexandria database", "space_group": "P-1", "cell": {"a": 6.224, "b": 6.262, "c": 8.658, "alpha": 75.64, "beta": 76.75, "gamma": 78.04}, "sites": [["K", "1a", 0, 0, 0], ["Ag", "2i", 0.4452, 0.4503, 0.2443], ["Ni", "1b", 0, 0, 0.5], ["Cl", "2i", 0.1558, 0.7518, 0.7011], ["Cl", "2i", 0.2387, 0.2337, 0.4902], ["Cl", "2i", 0.2472, 0.8401, 0.3048], ["Cl", "2i", 0.3423, 0.322, 0.9901]]}}, "values": {"formation_energy_eV_per_atom": -0.814, "energy_above_hull_meV_per_atom": 92, "band_gap_eV": 0.0, "states_at_fermi_level_per_eV_per_atom": 0.31, "unenhanced_sommerfeld_coefficient_mJ_per_K2_per_mol_of_atoms": 0.72, "density_g_per_cm3": 3.26, "volume_Å3_per_atom": 25.38, "magnetic_order": "antiferromagnetic", "kind_of_order_is_decided_in_this_method": false, "net_moment_μB_per_formula_unit": 0.0, "dimensions_of_bonding": 3, "is_polar": false, "nearest_neighbours_Å": {"Ag–Cl": 2.35, "Ni–Cl": 2.37, "K–Cl": 3.1}, "neighbours": {"K": "8 Cl at 3.10 to 3.45 Å", "Ag": "5 Cl (4 at 2.35 to 2.41 and 1 at 2.90 Å) [AgCl₅ square pyramid]", "Ni": "6 Cl (2 at 2.37, 2 at 2.41 and 2 at 2.44 Å) [NiCl₆ octahedron, angles 76 to 104°]", "Cl1 and Cl3": "1 Ag at 2.39 to 2.41 Å, 1 Ni at 2.41 to 2.44 Å (Ag–Cl–Ni 123 to 132°) and 1 K at 3.10 to 3.45 Å", "Cl2": "1 Ni at 2.37 Å and 2 Ag at 2.40 and 2.90 Å", "Cl4": "1 Ag at 2.35 Å and 2 K at 3.13 and 3.33 Å"}, "shortest_distances_of_other_pairs_Å": {"Ag–Ag": 3.9}, "lowest_mixture_of_other_formulas": [{"formula": "KAgCl3", "space_group": "Pnma", "share_of_atoms": 0.417, "formation_energy_eV_per_atom": -1.258, "structure_is_from": "Alexandria"}, {"formula": "NiCl2", "space_group": "R-3m", "share_of_atoms": 0.25, "formation_energy_eV_per_atom": -1.039, "structure_is_from": "the Materials Project"}, {"formula": "Ag3Cl5", "space_group": "C2/m", "share_of_atoms": 0.222, "formation_energy_eV_per_atom": -0.551, "structure_is_by_analogy": true}, {"formula": "Cl2", "share_of_atoms": 0.111}], "energy_above_that_mixture_meV_per_atom": 92}, "notes_on_the_results": {"notes": ["The crystal's relaxation moved far from the starting structure.", "Through its 5 Cl, Ag shares an edge with 1 Ag, and corners with 4 Ni. Through its 6 Cl, Ni shares corners with 8 Ag. That count leaves out K.", "The magnetic order is undecided, since the lowest states are too close to rank with confidence.", "Occupations of the d shells' natural orbitals, out of 1 for each spin, with U = 2.4 eV on Ni: Ni, majority 1.00 × 3, 0.99, 0.98 and minority 1.00, 0.99 × 2, 0.18, 0.17.", "The electrons with a U may settle in several states, and this is the lowest that a search found in this cell.", "The crystal comes out as a metal with its U, which suits insulators: a U favours moments, and an order of charges or orbitals that would open a gap can be missed."]}, "run_times": {"relaxation_and_ground_state": ["The learned potential PET-OMat, first guess at the structure, which DFT may not use (12 atoms): 8 s on 4 vCPUs (Intel Xeon).", "r²SCAN+U+rVV10 single point, 33 runs: from 7 s (12 atoms, 40 k-points, spin-polarised) to 1.8 min (24 atoms, 36 k-points, spin-polarised, light settings) on 16 vCPUs, summing to 15 min.", "r²SCAN+U+rVV10 search for the lowest filling of the orbitals, 2 runs (spin-polarised, light settings): 69 s (12 atoms, 12 k-points) and 72 s (24 atoms, 6 k-points) on 4 vCPUs (Intel Xeon).", "r²SCAN+U+rVV10 relaxation, 2 runs (12 atoms, spin-polarised): 42 s (140 k-points, 7 steps) and 4.8 min (144 k-points, 20 steps) on 16 vCPUs.", "r²SCAN+U+rVV10 single point with band energies (24 atoms, 180 k-points, bands at 214 k-points, spin-polarised): 1.9 min on 16 vCPUs (Intel Xeon).", "Together these used 6.2 vCPU-hours."]}}